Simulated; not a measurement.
{"formula": "Y2FeRh4B4", "space_group": "Fmmm", "property": "plasma frequency and Fermi velocity", "method": {"name": "r²SCAN", "program": "The DFT code and BoltzTraP2 26.3.1", "known_error": "In our tests on 28 metals, its plasma frequencies missed the measured ones by 13% in the median and were mostly too high, most of all in the magnets Fe and FeSn, at 1.7 and 2.6 times the measured."}, "notes": ["BoltzTraP2 interpolated the bands from 264 irreducible k-points. The sums over the Fermi surface are at 300 K, without spin–orbit coupling. The plasma frequency is Drude's, unscreened. All electrons are taken to have one mean free path λ, which isn't calculated. Correlations that make electrons heavier are left out.", "The remaining notes are on the crystal's structure and ground state.", "r²SCAN puts the magnetic metals Cr, Fe and Co too low in energy beside many of their compounds, so one that has been made can seem unstable, most of all where that element is among its competing phases."], "structure": {"cell": {"a": 5.388, "b": 9.376, "c": 11.258}, "sites": [["Y", "8i", 0, 0, 0.3607], ["Fe", "4a", 0, 0, 0], ["Rh", "8e", 0.25, 0.25, 0], ["Rh", "8f", 0.25, 0.25, 0.25], ["B", "16m", 0, 0.1476, 0.1295]], "relaxed_in": "r²SCAN", "starting_structure": "a calculated one from the Open Quantum Materials Database"}, "values": {"plasma_frequency_eV": 2.88, "rms_fermi_velocity_1e5_m_per_s": 4.83, "resistivity_times_mean_free_path_1e-16_ohm_m2": 29.4, "lowest_plasma_frequency_eV": 2.83, "highest_plasma_frequency_eV": 2.96, "resistivity_times_mean_free_path_along_best_axis_1e-16_ohm_m2": 28.9, "resistivity_times_mean_free_path_along_worst_axis_1e-16_ohm_m2": 29.8}, "ground_state": {"method": "r²SCAN", "program": "dft", "energy_above_hull_meV_per_atom": 37, "magnetic_order": "none"}, "notes_on_the_results": {"notes": ["The plasma frequency is 2.96 eV along c, 2.86 along b and 2.83 along a, with a root mean square of 2.88. On their own k-mesh, these sums have 0.18 states per eV and atom at the Fermi level.", "The resistivity times λ is 28.9 × 10⁻¹⁶ Ω m² along a, 29.5 along b and 29.8 along c, with a harmonic mean of 29.4."]}, "run_times": {"this_property": ["r²SCAN single point with band energies, 3 runs (11 atoms, 360 k-points): from 6 s (bands at 99 k-points) to 10 s (bands at 320 k-points) on 16 vCPUs (AMD EPYC), summing to 24 s.", "BoltzTraP2, band interpolation and Boltzmann transport, 2 runs (11 atoms, 5 bands): 5 s (99 irreducible k-points) and 6 s (264 irreducible k-points) on 4 vCPUs (AMD EPYC).", "Together these used 7.1 vCPU-minutes."]}}